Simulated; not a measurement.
{"material": "amorphous Si₅₈Al₄₂ oxide", "nominal_atomic_percent": {"Al": 15.05, "O": 64.16, "Si": 20.79}, "how_its_cells_were_made": "The learned potential PET-MAD-S 1.6 cooled 6 melts of about 101 atoms (starting temperature 3700 to 4300 K) at 82 to 95 K/ps, with its pressure corrected to DFT's, to 45% of their starting temperature, and then to 300 K in a few ps. VASP, in r²SCAN+rVV10 without spin, then relaxed each glass's atoms and volume at 0 K. Springs kept the hot anions from pairing. So fast a quench leaves more disorder than a real glass has, and the composition may really crystallise or unmix.", "cell": "Number 1 of 6. One cell's values scatter about the glass's.", "atoms_in_the_cell": {"Al": 16, "O": 66, "Si": 21}, "structure": {"method": "A learned potential's quench, last relaxed in r²SCAN+rVV10 by our DFT code.", "cubic_cell_side_angstrom": 11.28, "positions_angstrom": {"Al": [[9.57, 3.85, 9.83], [9.21, 10.39, 10.03], [6.56, 8.92, 6.33], [10.49, 8.02, 9.87], [0.94, 10.11, 4.84], [2.72, 6.87, 9.7], [4.91, 0.38, 2.13], [9.2, 3.37, 5.15], [10.82, 0.1, 7.38], [6.97, 1.97, 2.42], [2.24, 1.39, 0.91], [7.17, 8.6, 10.05], [4.89, 2.55, 11.2], [2.66, 9.76, 2.1], [1.77, 1.0, 3.54], [6.98, 4.54, 4.31]], "O": [[2.28, 1.54, 5.15], [3.69, 7.12, 4.3], [6.4, 9.46, 4.71], [1.85, 6.49, 8.23], [8.9, 8.64, 10.35], [6.37, 0.36, 3.17], [4.89, 0.09, 9.34], [10.55, 3.69, 6.11], [8.08, 3.62, 8.45], [0.02, 9.54, 10.35], [9.34, 5.86, 1.66], [7.64, 3.94, 5.94], [8.16, 8.41, 6.61], [6.46, 3.26, 3.36], [10.03, 0.02, 8.84], [8.95, 11.21, 0.24], [5.95, 8.55, 11.23], [2.43, 8.47, 10.39], [3.67, 5.55, 6.4], [7.33, 10.32, 9.52], [10.68, 4.2, 0.13], [10.02, 6.91, 5.69], [10.98, 6.83, 10.99], [2.48, 5.68, 10.93], [8.71, 10.6, 3.73], [0.96, 1.73, 2.17], [0.54, 1.7, 7.24], [2.13, 10.9, 9.43], [5.96, 2.87, 9.92], [3.34, 1.58, 10.67], [5.73, 1.54, 1.1], [5.89, 5.76, 4.74], [5.93, 10.23, 7.25], [1.22, 10.81, 6.53], [10.78, 1.86, 0.34], [6.95, 9.25, 2.22], [10.84, 3.57, 8.75], [8.83, 4.69, 3.94], [6.11, 5.26, 7.72], [2.42, 8.09, 2.2], [1.68, 4.04, 7.19], [8.5, 2.11, 1.67], [4.33, 6.73, 9.09], [0.57, 8.49, 4.76], [7.06, 1.2, 8.24], [1.95, 10.68, 0.69], [5.31, 7.5, 6.58], [4.27, 3.93, 0.64], [8.66, 5.91, 7.5], [2.96, 5.49, 2.25], [10.88, 3.83, 2.6], [1.78, 3.39, 0.79], [4.94, 7.36, 2.06], [9.09, 1.81, 4.47], [8.6, 2.32, 10.33], [11.1, 6.23, 3.52], [6.74, 7.65, 8.7], [10.32, 7.87, 8.15], [3.1, 1.24, 7.77], [2.19, 10.5, 3.63], [9.72, 11.1, 6.11], [3.33, 1.09, 2.31], [8.85, 5.37, 10.33], [4.48, 9.97, 1.78], [1.27, 6.12, 5.66], [11.26, 0.17, 4.13]], "Si": [[3.46, 6.98, 2.68], [6.29, 11.07, 8.53], [0.18, 3.08, 1.26], [5.62, 8.7, 1.48], [4.62, 6.43, 5.43], [2.89, 4.71, 0.8], [7.16, 10.19, 3.54], [9.21, 1.46, 0.41], [5.56, 6.75, 8.15], [1.6, 9.8, 10.53], [7.31, 2.42, 9.25], [3.37, 0.62, 9.26], [1.96, 1.04, 6.62], [9.67, 0.32, 4.59], [9.28, 7.37, 7.04], [10.04, 5.19, 2.94], [2.11, 5.61, 6.93], [0.14, 6.97, 4.93], [9.96, 5.71, 0.17], [0.22, 3.37, 7.34], [7.59, 4.77, 7.37]]}}, "density": {"method": "The volume that VASP's r²SCAN+rVV10 gave after the learned potential's quench.", "known_error": "It was 4% from the measured density (root mean square) in 45 oxide glasses and dense films.", "g_per_cm3": 2.4}, "thermal_conductivity": {"method": "Calculated by the harmonic theory of Allen and Feldman, in r²SCAN+rVV10 without spin, by our plane-wave PAW DFT code. That relaxed the cell's atoms again at its volume, to 0.003 eV/Å, and found its force constants by perturbation theory, at 500 eV and Γ. They were interpolated to 4×4×4 wavevectors, with the long-ranged forces of the Born charges. A mode's diffusivity sums its couplings to the others by the heat flux, and we gave that sum's delta function a Gaussian's standard deviation of 1.4 meV, which is four spacings of the lower half of the modes. The modes have Bose–Einstein statistics, and the structure is frozen at every temperature. Anharmonicity, the long free paths of sound waves, any electrons' heat and a film's interfaces are left out.", "known_error": "It usually reads low, and it failed its check on films. For about 55 bulk oxide glasses at room temperature, it gave a median 0.8 of the measured value, and 0.65 to 1.1 for eight in ten. About a quarter of those were measured as diffusivities, which we multiplied by our own heat capacities. For 19 oxide and nitride films the median was 0.8 too, but that range was 0.5 to 1.6, and it predicted the changes between one laboratory's films no better than assuming none. In–Zn and In–Ga–Zn oxides read 0.45 to 0.75, and no oxide of Hf or Zr could be checked. Other temperatures are nearly unchecked, and the cold values can be much lower still, as Si₃N₄'s was at 100 K.", "at_300_k_w_per_m_k": 0.967, "along_x_y_and_z_at_300_k_w_per_m_k": [0.925, 0.936, 1.04], "by_temperature_w_per_m_k": {"100 K": 0.466, "150 K": 0.656, "200 K": 0.792, "250 K": 0.892, "300 K": 0.967, "400 K": 1.07, "500 K": 1.13, "600 K": 1.18}}, "dielectric_response": {"method": "Perturbation theory in r²SCAN+rVV10 by our DFT code, on a shifted 2×2×2 mesh, with the ions' part from the harmonic modes at Γ. One soft mode can dominate that part in a cell.", "known_error": "These weren't themselves checked against measurements. In 356 oxide cells both constants were a median 2% above those of a method in VASP, whose static constant erred by about 25% against measured oxides. That one was 1.6 to 1.8 times too high for five of nine films with much La or Zr, and only 0.4 to 0.6 of the four highest measured constants, those of Nb₂O₅, SrTa₂O₆, LaLuO₃ and a bismuth borate.", "electronic_dielectric_constant": 2.3, "static_dielectric_constant": 5.34, "mean_born_charges_e": {"Al": 2.67, "O": -1.66, "Si": 3.17}}, "run_times": ["r²SCAN+rVV10 relaxation, perturbation theory with a field and Allen–Feldman sums in our DFT code (103 atoms): 511 s on 16 vCPUs (AMD EPYC)."]}